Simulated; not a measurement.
{"formula": "NaTlCa2O4", "space_group": "Imma", "property": "orbital make-up of the electronic states", "method": {"name": "r²SCAN, with Löwdin's projections of the states", "program": "our DFT code", "known_error": "In our tests on 61 crystals, our DFT code and VASP agreed within 0.05 eV on a centre and 1 point on a share nine times in ten, but another choice of orbitals often changes a share by 10 to 60% of itself, and typically moves a centre by 0.1 eV, or by 0.3 for an early metal's d and 0.7 for a metal's p."}, "notes": ["Our DFT code projects the states on free atoms' orbitals, made orthogonal by Löwdin's method, and our own script averages over energy, so counts and shares are approximate.", "A shell's centre is the mean energy of the middle 80% of its filled states, over all its element's atoms, and its marks are the means around their 10% and 90% points. Its count includes its share of the bonds, so a formally empty shell has one too.", "What a shell has below the lowest energy that is counted, as in the 2s bands of N, O and F, is left out, so its count can be short.", "Energies are from the valence-band top, and states are counted down to −12 eV, or −17 for Tl 6s. A shell may have gaps between its marks, so its centre is a mean and needn't be a level. Weight in a distant band can pull a mark far out, and the centre too.", "The shares of the highest filled and the lowest empty state are means over any states that are degenerate with them. Those within 0.3 eV can differ, since a flatter band nearby can outweigh that state.", "The rest of the states lies in shells that aren't named, such as most elements' outer s, or in no orbital, as between the atoms. At the lowest empty state it is so large that the named shells are a poor description. Most metals' empty p shells aren't projected on, so their neighbours' counts and shares take in part of that weight.", "The empty d shell of Ca is projected on for the shares, and not for the counts.", "The d shell of Ca is wide enough to take in part of the neighbours' states, so its weight in the filled states can be too high.", "These states are calculated without spin–orbit coupling, which would split Tl 6p.", "The remaining notes are on the crystal's structure and ground state.", "The gap in r²SCAN is typically 20 to 30% too narrow, by our tests."], "structure": {"cell": {"a": 6.82, "b": 6.846, "c": 9.246}, "sites": [["Na", "4c", 0.25, 0.25, 0.25], ["Tl", "4a", 0, 0, 0], ["Ca", "4b", 0, 0, 0.5], ["Ca", "4d", 0.25, 0.25, 0.75], ["O", "8h", 0, 0.0127, 0.7611], ["O", "8i", 0.2426, 0.25, 0.5012]], "relaxed_in": "r²SCAN", "starting_structure": "a calculated one from the Alexandria database"}, "values": {"filled_shells": {"Tl 6s": {"electrons_per_atom": 1.0, "centre_eV": -5.01, "lower_mark_eV": -9.4, "upper_mark_eV": -4.7}, "Tl 6p": {"electrons_per_atom": 0.8, "centre_eV": -2.34, "lower_mark_eV": -3.2, "upper_mark_eV": -1.6}, "O 2p": {"electrons_per_atom": 5.2, "centre_eV": -1.24, "lower_mark_eV": -3.0, "upper_mark_eV": -0.4}}, "shares_within_0.3_eV_of_the_valence_band_top_percent": {"O 2p": 93, "Ca 3d": 2, "the rest": 5}, "shares_within_0.3_eV_of_the_conduction_band_bottom_percent": {"O 2p": 32, "Tl 6s": 27, "Ca 3d": 3, "the rest": 38}, "shares_of_the_highest_filled_state_percent": {"O 2p": 93, "the rest": 6}, "shares_of_the_lowest_empty_state_percent": {"Tl 6s": 27, "O 2p": 27, "Ca 3d": 3, "the rest": 43}}, "ground_state": {"method": "r²SCAN", "program": "our DFT code", "energy_above_hull_meV_per_atom": 28, "magnetic_order": "none"}, "run_times": {"this_property": ["Our DFT code, r²SCAN single point with density of states, 2 runs (16 atoms, 5×5×5 k-mesh, 12×12×12 k-mesh for the density of states): 45 to 49 s each on 16 vCPUs (Intel Xeon).", "Of these, the runs added for the analysis of the shells (methods run: r²SCAN) used 13 vCPU-minutes.", "Of these, the runs added for the analysis of the band edges (methods run: r²SCAN) used 12 vCPU-minutes.", "A calculation may also rest on runs that weren't added for it."]}}